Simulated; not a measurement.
{"formula": "TaFeIr2", "space_group": "P4/mmm", "property": "relaxed structure and formation energy", "method": {"name": "r²SCAN", "program": "dft", "known_error": "On magnetic metals in our tests, it missed measured formation enthalpies by 0.08 eV per atom and volumes by 2% on average. Its competing phases and elements may have used any of our builds. Put on one zero, their energies agreed within 0.13 meV per atom in nine of ten, but about one magnetic run in fifty ended in another state."}, "notes": ["A learned potential took the relaxation's first steps, and DFT finished it. No distortion of lower symmetry was looked for, except any that an order of spins or orbitals brings, so the crystal may be unstable against one.", "The values with spin–orbit coupling rest on a further run, with no atom moved and the spins started along c. All the others leave it out.", "The hull is built from a list of measured and predicted phases of these elements, in the same method. Most of those were relaxed by a learned potential and then loosely by DFT, which in a few left the potential's cell as it was.", "In our tests the cohesive energies of 22 transition metals missed by 0.4 eV per atom on average, and a compound carries its elements' errors in proportion.", "The states at the Fermi level are averaged over about 0.1 eV.", "The formation energy is relative to bcc Ta, ferromagnetic bcc Fe and fcc Ir.", "Our list of phases has no other structure of this formula, so none was compared.", "r²SCAN puts the magnetic metals Cr, Fe and Co too low in energy beside many of their compounds, so one that has been made can seem unstable, most of all where that element is among its competing phases. In our tests, the formation energies of CoSb, Co₂P, Zr₂Co, HfCo₂, FeGe, FeSi and Cr₃Si lay about 0.1 to 0.2 eV per atom above measured ones, but those of Pt's alloys with Cr or Fe (CrPt₃, FePt, FePt₃ and Fe₃Pt) lay about as far below.", "r²SCAN can give a metal moments that are too large, or that the real one lacks, and can choose the wrong order."], "structure": {"cell": {"a": 3.955, "c": 3.686}, "sites": [["Ta", "1a", 0, 0, 0], ["Fe", "1c", 0.5, 0.5, 0], ["Ir", "2e", 0, 0.5, 0.5]], "relaxed_in": "r²SCAN", "before_relaxation": {"source": "a calculated one from the Alexandria database", "space_group": "P4/mmm", "cell": {"a": 3.891, "c": 3.806}, "sites": [["Ta", "1a", 0, 0, 0], ["Fe", "1c", 0.5, 0.5, 0], ["Ir", "2e", 0, 0.5, 0.5]]}}, "values": {"formation_energy_eV_per_atom": -0.524, "energy_above_hull_meV_per_atom": 18, "cohesive_energy_eV_per_atom": 7.24, "band_gap_eV": 0.0, "states_at_fermi_level_per_eV_per_atom": 0.38, "unenhanced_sommerfeld_coefficient_mJ_per_K2_per_mol_of_atoms": 0.89, "density_g_per_cm3": 17.89, "volume_Å3_per_atom": 14.42, "magnetic_order": "antiferromagnetic", "kind_of_order_is_decided_in_this_method": true, "net_moment_μB_per_formula_unit": 0.0, "formation_energy_with_spin_orbit_eV_per_atom": -0.526, "band_gap_with_spin_orbit_eV": 0.0, "states_at_fermi_level_with_spin_orbit_per_eV_per_atom": 0.39, "dimensions_of_bonding": 3, "is_polar": false, "nearest_neighbours_Å": {"Fe–Ir": 2.7, "Ta–Ir": 2.7}, "neighbours": {"Ta": "8 Ir at 2.70 Å and 4 Fe at 2.80 Å [cuboctahedron]", "Fe": "8 Ir at 2.70 Å and 4 Ta at 2.80 Å [cuboctahedron]", "Ir": "4 Ta at 2.70 Å, 4 Fe at 2.70 Å and 4 Ir at 2.80 Å [cuboctahedron]"}, "shortest_distances_of_other_pairs_Å": {"Ta–Ta": 3.69, "Fe–Fe": 3.69}, "lowest_mixture_of_other_formulas": [{"formula": "TaIr2", "space_group": "I4_1/amd", "share_of_atoms": 0.75, "formation_energy_eV_per_atom": -0.723, "structure_is_from": "our own calculations"}, {"formula": "Fe", "share_of_atoms": 0.25}], "energy_above_that_mixture_meV_per_atom": 18}, "run_times": {"relaxation_and_ground_state": ["The learned potential PET-OMat, first guess at the structure, which DFT may not use (4 atoms): 10 s on 4 vCPUs (Intel Xeon).", "r²SCAN single point, 10 runs: from 5 s (4 atoms, 150 k-points, spin-polarised) to 30 s (8 atoms, 784 k-points, spin-polarised) on 4 vCPUs (AMD EPYC), summing to 2.4 min.", "r²SCAN relaxation (4 atoms, 640 k-points, spin-polarised, 5 steps): 17 s on 4 vCPUs (AMD EPYC).", "r²SCAN relaxation, 3 runs (spin-polarised): from 6 s (8 atoms, 320 k-points, 4 steps) to 15 s (4 atoms, 3,456 k-points, 5 steps) on 16 vCPUs (AMD EPYC), summing to 33 s.", "r²SCAN single point with band energies (8 atoms, 784 k-points, bands at 194 k-points, spin-polarised): 17 s on 16 vCPUs (AMD EPYC).", "r²SCAN single point with density of states (8 atoms, 250 k-points, 2,000-point k-mesh for the density of states, spin-polarised): 15 s on 16 vCPUs (AMD EPYC).", "r²SCAN+SOC single point with density of states (8 atoms, 250 k-points, 2,000-point k-mesh for the density of states): 31 s on 16 vCPUs (AMD EPYC).", "Together these used 37 vCPU-minutes."]}}